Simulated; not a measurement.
{"formula": "Na3SnSi3O9F", "space_group": "C2/m", "property": "orbital make-up of the electronic states", "method": {"name": "r²SCAN, with Löwdin's projections of the states", "program": "our DFT code", "known_error": "In our tests on 61 crystals, our DFT code and VASP agreed within 0.05 eV on a centre and 1 point on a share nine times in ten, but another choice of orbitals often changes a share by 10 to 60% of itself, and typically moves a centre by 0.1 eV, or by 0.3 for an early metal's d and 0.7 for a metal's p."}, "notes": ["Our DFT code projects the states on free atoms' orbitals, made orthogonal by Löwdin's method, and our own script averages over energy, so counts and shares are approximate.", "A shell's centre is the mean energy of the middle 80% of its filled states, over all its element's atoms, and its marks are the means around their 10% and 90% points. Its count includes its share of the bonds, so a formally empty shell has one too.", "What a shell has below the lowest energy that is counted, as in the 2s bands of N, O and F, is left out, so its count can be short.", "Energies are from the valence-band top, and states are counted down to −12 eV, or −17 for Sn 5s. A shell may have gaps between its marks, so its centre is a mean and needn't be a level. Weight in a distant band can pull a mark far out, and the centre too.", "The shares of the highest filled and the lowest empty state are means over any states that are degenerate with them. Those within 0.3 eV can differ, since a flatter band nearby can outweigh that state.", "These states are calculated without spin–orbit coupling, which would split Sn 5p.", "The remaining notes are on the crystal's structure and ground state.", "The gap in r²SCAN is typically 20 to 30% too narrow, by our tests."], "caution": "Some of these results are doubtful; see the notes after them.", "structure": {"cell": {"a": 10.561, "b": 13.98, "c": 6.527, "beta": 111.78}, "sites": [["Na", "4i", 0.0112, 0, 0.7626], ["Na", "8j", 0.2423, 0.1356, 0.5796], ["Sn", "4g", 0, 0.2238, 0], ["Si", "4h", 0, 0.2856, 0.5], ["Si", "8j", 0.2023, 0.3895, 0.8986], ["O", "4i", 0.3421, 0, 0.0915], ["O", "8j", 0.051, 0.2227, 0.3387], ["O", "8j", 0.1287, 0.3539, 0.6405], ["O", "8j", 0.1347, 0.114, 0.0364], ["O", "8j", 0.1496, 0.3245, 0.0549], ["F", "4i", 0.1491, 0, 0.5693]], "relaxed_in": "r²SCAN", "starting_structure": "a measured one from the Crystallography Open Database"}, "values": {"filled_shells": {"Sn 5s": {"electrons_per_atom": 0.6, "centre_eV": -6.76, "lower_mark_eV": -7.9, "upper_mark_eV": -4.1}, "Sn 5p": {"electrons_per_atom": 0.9, "centre_eV": -4.17, "lower_mark_eV": -5.5, "upper_mark_eV": -1.8}, "Si 3p": {"electrons_per_atom": 0.9, "centre_eV": -4.14, "lower_mark_eV": -6.7, "upper_mark_eV": -1.6}, "O 2p": {"electrons_per_atom": 5.2, "centre_eV": -2.34, "lower_mark_eV": -5.9, "upper_mark_eV": -0.5}, "F 2p": {"electrons_per_atom": 5.8, "centre_eV": -1.25, "lower_mark_eV": -1.7, "upper_mark_eV": -0.9}}, "shares_within_0.3_eV_of_the_valence_band_top_percent": {"O 2p": 97, "Si 3p": 1, "the rest": 2}, "shares_within_0.3_eV_of_the_conduction_band_bottom_percent": {"Sn 5s": 21, "O 2p": 10, "Si 3p": 1, "the rest": 67}, "shares_of_the_highest_filled_state_percent": {"O 2p": 98, "the rest": 1}, "shares_of_the_lowest_empty_state_percent": {"Sn 5s": 20, "O 2p": 8, "Si 3p": 1, "the rest": 72}}, "ground_state": {"method": "r²SCAN", "program": "our DFT code", "energy_above_hull_meV_per_atom": 0, "magnetic_order": "none"}, "notes_on_the_results": {"notes": ["The rest of the states lies in shells that aren't named, such as most elements' outer s, or in no orbital, as between the atoms. At the conduction-band bottom it is so large that the named shells are a poor description. Most metals' empty p shells aren't projected on, so their neighbours' counts and shares take in part of that weight."]}, "run_times": {"this_property": ["Our DFT code, r²SCAN single point with density of states (34 atoms, 36 k-points, 441-point k-mesh for the density of states): 66 s on 16 vCPUs (AMD EPYC)."]}}